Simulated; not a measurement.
{"formula": "Na3Sc3UTe8", "space_group": "R-3m", "property": "electric field gradients and quadrupole couplings", "method": {"name": "r²SCAN+rVV10", "program": "dft", "known_error": "In our tests on 74 crystals, none a known magnet or with a U, 83 quadrupole couplings lay typically 10% from the measured ones, but small ones can be far off, and in four salts with nearly degenerate d orbitals Fe's Mössbauer splittings were mostly 1.6 to 3 times too large."}, "notes": ["The gradients are for atoms at rest. Vzz is the tensor's principal value of largest size. A coupling is the size of eQVzz/h, for the isotope's tabulated quadrupole moment Q (Stone, IAEA, INDC(NDS)-0833, 2021). A site's number counts its element's sites in the structure's order.", "Spin–orbit coupling is left out, which can move the gradients at and beside U and Te. In our tests it moved some heavy elements' by next to nothing, and Bi's in Bi₂Se₃ by over half.", "The remaining notes are on the crystal's structure and ground state.", "A partly filled 5f shell has several states in r²SCAN, and a calculation can end in one that is up to 0.1 eV per atom above the lowest, with another gap and another ranking of the magnetic orders.", "The ground state's moments on uranium are the spins alone, without the orbital moments that spin–orbit coupling brings. The real moments on uranium, and their order, may be quite different, or they may vanish.", "Spin–orbit coupling, which is left out, splits the 5f bands of uranium, and may change the band gap markedly.", "r²SCAN+rVV10 can choose the wrong magnetic order, or give one to a crystal that really has none."], "caution": "The crystal's structure or ground state is in some doubt; see the notes after the results.", "structure": {"cell": {"a": 8.475, "c": 22.121}, "sites": [["Na", "9d", 0.5, 0, 0.5], ["Sc", "9e", 0.5, 0, 0], ["U", "3a", 0, 0, 0], ["Te", "6c", 0, 0, 0.2588], ["Te", "18h", 0.1593, 0.8407, 0.5899]], "relaxed_in": "r²SCAN+rVV10", "starting_structure": "a calculated one from the Alexandria database"}, "values": {"sites": {"Na": {"Vzz_1e21_V_per_m2": -0.087, "asymmetry": 0.24, "isotope": "23Na", "quadrupole_coupling_size_MHz": 0.218, "highest_NQR_line_MHz": 0.11}, "Sc": {"Vzz_1e21_V_per_m2": -0.52, "asymmetry": 0.23, "isotope": "45Sc", "quadrupole_coupling_size_MHz": 2.78, "highest_NQR_line_MHz": 0.594}, "U": {"Vzz_1e21_V_per_m2": null}, "Te1": {"Vzz_1e21_V_per_m2": -1.22, "asymmetry": 0.22}, "Te2": {"Vzz_1e21_V_per_m2": -6.86, "asymmetry": 0.51}}}, "ground_state": {"method": "r²SCAN+rVV10", "program": "dft", "energy_above_hull_meV_per_atom": 31, "magnetic_order": "antiferromagnetic"}, "notes_on_the_results": {"notes": ["In 10²¹ V/m², Vzz comes out as −9.88 (asymmetry 0.49) at U. That isn't given as a value, since the f shell may be partly filled, and this calculation can't be relied on for which of its orbitals are filled.", "The gradients are those of the magnetic state, whose order, uneven filling of the orbitals or slight distortion can give a site a gradient or an asymmetry that the structure's symmetry forbids. Where it makes a site's atoms differ, the largest is given. Vzz runs from −0.087 to −0.081 at Na and from −6.86 to −5.28 at Te2. An NQR line leaves out the hyperfine field of that order, which would split it.", "The remaining notes are on the crystal's structure and ground state.", "In its magnetic order, a distortion strains the crystal by up to 0.3%, which is averaged out in the structure that is given.", "In r²SCAN+rVV10, a gap as narrow as this crystal's is often half the real one, or less."]}, "run_times": {"this_property": ["r²SCAN+rVV10 single point with electric field gradients, with its SCF unconverged (30 atoms, 108 k-points, spin-polarised): 14 min on 16 vCPUs (Intel Xeon).", "r²SCAN+rVV10 single point with electric field gradients (30 atoms, 108 k-points, spin-polarised): 21 min on 32 vCPUs (Intel Xeon).", "Together these used 15 vCPU-hours."]}}